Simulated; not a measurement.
{"formula": "NdPdBi", "space_group": "F-43m", "property": "Seebeck coefficient against doping and temperature", "of": {"carriers": "holes"}, "method": {"name": "Boltzmann equation at a constant relaxation time, on r²SCAN's bands with spin–orbit coupling and without rVV10", "program": "VASP 6.6.1 and BoltzTraP2 26.3.1", "known_error": "In our tests on six undoped semimetals at 300 K, it had the wrong sign in four, and missed the measured coefficients by 9 to 177 μV/K. In later tests with our DFT code on ScAs and WSi₂, whose bands overlap by over 1 eV, it had the right signs, and missed their small coefficients by up to 7 μV/K. In our tests on 18 doped crystals with gaps under 1 eV in r²SCAN, it missed 76 measured coefficients by 24 μV/K in the median, and nine in ten by under 100."}, "notes": ["The bands are VASP's, with its own PAW files, since our DFT code can't give spin–orbit coupling with the PAW files that we made to hold 4f in the core. So their gap without the coupling can differ from the ground state's.", "BoltzTraP2 interpolated the bands from 196 k-points that symmetry leaves distinct, and misses further points near the edges by about 1 meV.", "In an intermetallic compound of a transition metal, HSE06 can make the gap far too wide.", "Each mass is that of one parabolic band with as many holes and the same conductivity or Seebeck coefficient. Those are of the holes alone, and count the undoped crystal's own among them.", "While one sign of carrier conducts, the coefficient depends on how the relaxation time changes with energy, and not on its length. The second set of values has scattering in proportion to the density of states, which in doped crystals missed measurements by more, nearly always falling short, and sometimes had the wrong sign.", "Doping only moves the Fermi level in the static crystal's bands, which is crude at 10²¹ per cm³. Phonon drag and polarons are left out, and whether the crystal can be so doped or so heated isn't calculated.", "The remaining notes are on the crystal's structure and ground state.", "Nd is calculated as trivalent, with its 4f electrons held in the core, so their moment and levels are left out. Its PAW file is pslibrary's, regenerated with an added f projector that was set by agreement with VASP.", "Without spin–orbit coupling, the gap in r²SCAN+rVV10 of a compound of Pb, Bi or Po can be far wider than the real one, as it is in PbTe and Bi₂Te₃."], "caution": "Some of these results are doubtful; see the notes after them.", "structure": {"cell": {"a": 6.785}, "sites": [["Nd", "4a", 0, 0, 0], ["Pd", "4c", 0.25, 0.25, 0.25], ["Bi", "4b", 0.5, 0.5, 0.5]], "relaxed_in": "r²SCAN+rVV10", "starting_structure": "a calculated one from the Materials Project"}, "values": {"net_doping_per_cm3": [1e+18, 1e+19, 1e+20, 1e+21], "seebeck_coefficient_microvolt_per_K": {"300 K": [95, 181, 66, null], "600 K": [2, 50, 114, null], "900 K": [-20, -2, 103, null]}, "seebeck_coefficient_with_scattering_by_density_of_states_microvolt_per_K": {"300 K": [219, 146, 35, null], "600 K": [135, 134, 70, null], "900 K": [101, 102, 86, null]}, "conductivity_over_relaxation_time_1e18_per_ohm_m_s": {"300 K": [0.37, 0.99, 8.2, null], "600 K": [2.6, 2.7, 7.9, null], "900 K": [6.2, 6.3, 9.0, null]}, "undoped_seebeck_coefficient_microvolt_per_K": {"300 K": 40, "600 K": -4, "900 K": -22}, "undoped_seebeck_coefficient_with_scattering_by_density_of_states_microvolt_per_K": {"300 K": 222, "600 K": 135, "900 K": 101}, "undoped_conductivity_over_relaxation_time_1e18_per_ohm_m_s": {"300 K": 0.34, "600 K": 2.6, "900 K": 6.2}, "undoped_carriers_of_each_sign_per_cm3": {"300 K": 2.4e+18, "600 K": 1.9e+19, "900 K": 4.9e+19}, "fermi_level_below_the_valence_band_top_eV": {"300 K": [-0.02, 0.02, 0.16, null], "600 K": [0.0, 0.02, 0.14, null], "900 K": [0.03, 0.04, 0.12, null]}, "conductivity_mass_in_electron_masses": {"300 K": [0.3, 0.3, 0.34, null], "600 K": [0.33, 0.34, 0.36, null], "900 K": [0.37, 0.38, 0.39, null]}, "seebeck_mass_in_electron_masses": {"300 K": [0.44, 0.45, 0.49, null], "600 K": [0.47, 0.48, 0.5, null], "900 K": [0.5, 0.5, 0.52, null]}, "highest_power_factor_over_relaxation_time_1e10_W_per_m_K2_s": {"300 K": 4.2, "600 K": 11, "900 K": 18}, "doping_at_that_power_factor_per_cm3": {"300 K": 3e+19, "600 K": 1e+20, "900 K": 3e+20}, "seebeck_coefficient_at_that_power_factor_microvolt_per_K": {"300 K": 117, "600 K": 102, "900 K": 92}, "with_a_coefficient_of_at_least_100_microvolt_per_K": {"highest_power_factor_over_relaxation_time_1e10_W_per_m_K2_s": {"900 K": 18}, "doping_at_that_power_factor_per_cm3": {"900 K": 3e+20}, "seebeck_coefficient_at_that_power_factor_microvolt_per_K": {"900 K": 101}}, "gap_of_these_bands_eV": 0.12}, "ground_state": {"method": "r²SCAN+rVV10", "program": "our DFT code", "energy_above_hull_meV_per_atom": 0, "magnetic_order_without_4f_moments": "none"}, "notes_on_the_results": {"notes": ["The undoped crystal's own electrons and holes change the coefficient by 10 μV/K or more up to 10¹⁹ per cm³ at 300 K, up to 10¹⁹ at 600 K and up to 10²⁰ at 900 K, and the second set's often at heavier doping and lower temperature too. Those values, of which some even have their sign reversed, hang on the gap, and on giving electrons and holes the same relaxation time. In our DFT code and without spin–orbit coupling, HSE06 gives these bands a gap of 0.35 eV.", "The bands have a gap of 0.12 eV, against a gap of 0.25 eV without spin–orbit coupling. A narrow gap or an overlap can change much with the method, and these results with it. The 4f electrons of Nd are held in the core. That leaves out their moments, which would scatter the carriers, and their levels, which may lie in the gap and trap them.", "Within 0.3 eV of their top, the valence bands have maxima at Γ (one valley, shared by 2 bands).", "The undoped values hang on the gap, and the coefficient above all on the assumption that electrons and holes have the same relaxation time. At 600 and 900 K the two sets disagree even in its sign, so the bands alone don't settle it.", "A null Seebeck coefficient at one doping is where the Fermi level would lie over 0.5 eV beyond the gap, which wasn't calculated.", "The highest power factor is sought among the dopings of 10¹⁷ to 10²¹ per cm³ that give the coefficient the carriers' own sign, and leave the Fermi level within 0.5 eV of the gap. At 900 K its coefficient is under 100 μV/K in size, so the carriers' own conduction of heat would leave a poor thermoelectric.", "The remaining notes are on the crystal's structure and ground state.", "Learned potentials relaxed some other structures of this formula and put them higher, and DFT didn't calculate them, so one may still be lower.", "A further run in VASP shows that spin–orbit coupling may open, close or invert a gap in the ground state."]}, "run_times": {"this_property": ["VASP, r²SCAN single point, 2 runs (3 atoms): 21 s (4×4×4 k-mesh, light settings) and 36 s (7×7×7 k-mesh) on 4 vCPUs (AMD EPYC).", "VASP, r²SCAN single point with band energies (3 atoms, 7×7×7 k-mesh, bands at 80 k-points): 1.8 min on 4 vCPUs (AMD EPYC).", "VASP, r²SCAN+SOC single point with band energies, 4 runs (3 atoms, 6×6×6 k-mesh): from 9.1 min (bands at 29 k-points) to 18 min (bands at 79 k-points) on 4 vCPUs (AMD EPYC), summing to 53 min.", "BoltzTraP2, band interpolation and Boltzmann transport (3 atoms, 10 bands, 196 irreducible k-points): 17 s on 4 vCPUs (AMD EPYC).", "BoltzTraP2, band interpolation and search for valleys (3 atoms, 10 bands, 196 irreducible k-points): 20 s on 4 vCPUs (AMD EPYC).", "Together these used 3.7 vCPU-hours."]}}